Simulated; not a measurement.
{"material": "amorphous B₀.₇Sc₀.₃O₀.₉₁N₀.₃₉ on GaN", "family": "amorphous insulators on GaN and silicon carbide", "design": {"channel": "GaN", "host": "B", "guest": "Sc", "share": 0.3, "nitrogen": 0.3}, "what": "one cell of amorphous B₀.₇Sc₀.₃O₀.₉₁N₀.₃₉", "formula": "Sc17B39N22O51", "method": "Quenched from the melt with the learned potential PET-MAD, which also gave the vibrations, and relaxed with its cell in r²SCAN (our DFT code). The gap with vibrations is from one snapshot, so its difference from the gap at rest is noisy. A gap is at Γ. It passes over one filled level for every 20 anions, and up to as many empty ones that are spread over fewer than ten atoms. The optical permittivity is from r²SCAN in VASP.", "check_against_measurements": {"summary": "Barriers for holes were compared with 18 photoemission values from three groups, mostly of simple oxides on GaN. A change of insulator within one group's values was 0.63 eV off, against 1.03 eV for predicting no change, but among the metal oxides alone it was hardly better than predicting no change. Barriers for electrons failed the same check (1.6 eV off, no better than no change), and oxynitrides, the interface's own dipole and the other properties are unchecked.", "properties": {"barrier for holes": {"bar": "missed, with an error in a change of 0.63 eV, where 0.5 was allowed and predicting no change gives 1.03", "least_change_taken_as_resolved": "0.65 eV"}}, "failed": {"barrier for electrons": "an error in a change of 1.63 eV, against a bar of 0.50 and 1.60 for predicting no change"}}, "known_limit": "Against 12 measured cases on GaN and SiC, ten of this method's conduction edges were within about 0.8 eV, as often high as low. MgO's was about 3 eV too low, and that of an oxide of Al and Ti 1.5 eV too high. So a change in the barrier for electrons between insulators was no better than predicting none.", "caveats": ["By our own rule, a cell is partly crystallised if its cations' strongest Bragg peak is over half a perfect crystal's. Glassy ones have 0.15 to 0.4 of it, and some lie between.", "The hybrid's gaps of these glasses can miss those of real films by about 2 eV either way. Silica's is 9.9 eV against a measured 8.9 (Afanas'ev and Stesmans, 2000), and MgO's barriers on GaN are 2.3 eV for holes and 0.1 for electrons, against a measured 1.2 and 2.8 (Supardan and colleagues, 2019)."], "quench_ps": 14.4, "partly_crystallised": false, "density_g_cm3": 2.244, "optical_permittivity_zz": 2.808, "gap_ev": {"r2scan": 4.321, "hse06": 5.133, "dielectric_dependent_pbe0": 6.889, "dielectric_dependent_pbe0_with_vibrations": 6.398}, "cations": {"B": {"anions_around": 2.821, "median_bond_angstrom": 1.397}, "Sc": {"anions_around": 6.0, "median_bond_angstrom": 2.146}}, "largest_force_left_ev_angstrom": 0.051, "structure_from_learned_potential": {"lattice_angstrom": [[12.073, 0.0, 0.0], [0.0, 12.073, 0.0], [0.0, 0.0, 12.073]], "sites_fractional": [["B", 0.7377, 0.9891, 0.1725], ["Sc", 0.0521, 0.0777, 0.3886], ["B", 0.8428, 0.5572, 0.7694], ["O", 0.0179, 0.8015, 0.7819], ["O", 0.8979, 0.6191, 0.0285], ["Sc", 0.2565, 0.5225, 0.5835], ["B", 0.2676, 0.2571, 0.656], ["O", 0.8402, 0.2205, 0.3261], ["B", 0.3973, 0.4433, 0.3789], ["Sc", 0.9311, 0.1481, 0.8718], ["O", 0.818, 0.9445, 0.1041], ["B", 0.4788, 0.1729, 0.0392], ["O", 0.7322, 0.5526, 0.8064], ["O", 0.6751, 0.4144, 0.0946], ["B", 0.0647, 0.7373, 0.2656], ["N", 0.698, 0.3696, 0.7282], ["B", 0.08, 0.3305, 0.6252], ["O", 0.559, 0.4628, 0.847], ["N", 0.1029, 0.4471, 0.6274], ["O", 0.3271, 0.3499, 0.5904], ["O", 0.7905, 0.2301, 0.1], ["N", 0.9199, 0.0846, 0.7085], ["Sc", 0.0308, 0.4672, 0.2661], ["B", 0.729, 0.6393, 0.2598], ["B", 0.2833, 0.2036, 0.1641], ["N", 0.9657, 0.2907, 0.6484], ["O", 0.772, 0.7344, 0.2619], ["B", 0.4519, 0.9236, 0.6229], ["O", 0.0531, 0.6246, 0.7032], ["Sc", 0.1653, 0.8763, 0.8285], ["N", 0.3195, 0.1731, 0.2735], ["N", 0.5134, 0.3261, 0.6464], ["B", 0.4473, 0.5355, 0.2049], ["N", 0.748, 0.047, 0.2752], ["O", 0.2426, 0.9177, 0.1662], ["O", 0.731, 0.8602, 0.766], ["B", 0.8298, 0.9442, 0.9866], ["N", 0.2395, 0.0315, 0.8818], ["O", 0.2645, 0.3155, 0.1421], ["O", 0.5166, 0.2372, 0.1234], ["O", 0.6679, 0.362, 0.5234], ["O", 0.9047, 0.8652, 0.5997], ["B", 0.349, 0.5352, 0.9549], ["B", 0.1957, 0.9452, 0.4864], ["O", 0.2008, 0.4734, 0.2325], ["O", 0.0286, 0.016, 0.2304], ["Sc", 0.3139, 0.9702, 0.0303], ["B", 0.6268, 0.0496, 0.2646], ["B", 0.7418, 0.3046, 0.824], ["Sc", 0.4018, 0.7047, 0.7777], ["B", 0.5282, 0.9642, 0.0887], ["B", 0.9431, 0.1793, 0.6651], ["Sc", 0.256, 0.6273, 0.2946], ["O", 0.893, 0.0581, 0.4184], ["O", 0.3216, 0.1483, 0.6473], ["Sc", 0.5385, 0.373, 0.9972], ["O", 0.5412, 0.7148, 0.8661], ["Sc", 0.8776, 0.919, 0.7659], ["O", 0.3155, 0.5077, 0.4227], ["O", 0.3665, 0.557, 0.7103], ["B", 0.6292, 0.5023, 0.1495], ["O", 0.28, 0.2944, 0.7722], ["O", 0.0346, 0.2436, 0.377], ["B", 0.2867, 0.4038, 0.2098], ["B", 0.1256, 0.0659, 0.8928], ["N", 0.9287, 0.4388, 0.1386], ["O", 0.0973, 0.1763, 0.9094], ["N", 0.8588, 0.2948, 0.8244], ["B", 0.737, 0.2496, 0.0126], ["B", 0.6583, 0.4619, 0.7928], ["O", 0.17, 0.7851, 0.2975], ["B", 0.2823, 0.0956, 0.3429], ["B", 0.4396, 0.3178, 0.548], ["N", 0.2306, 0.0322, 0.4132], ["O", 0.8768, 0.6666, 0.7805], ["N", 0.4, 0.4269, 0.2539], ["N", 0.0781, 0.9394, 0.501], ["Sc", 0.2721, 0.2013, 0.9096], ["Sc", 0.7135, 0.7386, 0.8602], ["N", 0.6772, 0.2727, 0.9216], ["Sc", 0.413, 0.4002, 0.7566], ["O", 0.2682, 0.8785, 0.5426], ["B", 0.9325, 0.2836, 0.3621], ["B", 0.8276, 0.1043, 0.3431], ["N", 0.242, 0.7124, 0.1309], ["Sc", 0.4859, 0.2444, 0.3009], ["Sc", 0.5242, 0.7063, 0.0306], ["O", 0.2541, 0.7839, 0.7146], ["O", 0.4722, 0.8698, 0.0623], ["B", 0.249, 0.7781, 0.5986], ["O", 0.6843, 0.7288, 0.0334], ["B", 0.2205, 0.8128, 0.1897], ["B", 0.6257, 0.3478, 0.6318], ["O", 0.25, 0.8185, 0.9579], ["B", 0.4014, 0.1253, 0.575], ["N", 0.6191, 0.9811, 0.1608], ["B", 0.0242, 0.5146, 0.6824], ["O", 0.042, 0.9902, 0.879], ["O", 0.473, 0.0561, 0.0403], ["N", 0.6943, 0.5377, 0.2434], ["O", 0.8547, 0.8414, 0.9474], ["B", 0.9125, 0.5275, 0.0784], ["O", 0.9092, 0.3946, 0.3537], ["O", 0.4162, 0.6307, 0.2532], ["B", 0.272, 0.7224, 0.019], ["O", 0.464, 0.8317, 0.6685], ["O", 0.8222, 0.0336, 0.923], ["O", 0.2382, 0.6836, 0.5418], ["O", 0.3644, 0.4325, 0.942], ["N", 0.5205, 0.5352, 0.1089], ["B", 0.9887, 0.9006, 0.5504], ["O", 0.2715, 0.1357, 0.0763], ["O", 0.4544, 0.0196, 0.5783], ["N", 0.9169, 0.4764, 0.7272], ["B", 0.0097, 0.9149, 0.2149], ["O", 0.1559, 0.2477, 0.6177], ["O", 0.6358, 0.3343, 0.3286], ["B", 0.6004, 0.3655, 0.4317], ["O", 0.5497, 0.098, 0.3231], ["Sc", 0.7792, 0.362, 0.2258], ["O", 0.0559, 0.6288, 0.2934], ["N", 0.3407, 0.6443, 0.9549], ["B", 0.986, 0.6991, 0.7544], ["O", 0.4406, 0.2265, 0.9468], ["N", 0.9895, 0.8062, 0.2036], ["Sc", 0.836, 0.7595, 0.1011], ["B", 0.9033, 0.3555, 0.7315], ["N", 0.478, 0.3824, 0.4434], ["O", 0.4385, 0.2006, 0.5004]]}, "structure_after_r2scan": {"lattice_angstrom": [[12.279, -0.269, -0.09], [-0.269, 12.149, -0.08], [-0.09, -0.08, 11.466]], "sites_fractional": [["B", 0.7384, 0.9919, 0.1846], ["Sc", 0.0594, 0.098, 0.398], ["B", 0.8457, 0.5466, 0.7628], ["O", 0.0177, 0.792, 0.7657], ["O", 0.8925, 0.6209, 0.0404], ["Sc", 0.2557, 0.5228, 0.5814], ["B", 0.2584, 0.2736, 0.6553], ["O", 0.832, 0.2313, 0.355], ["B", 0.3965, 0.4407, 0.3715], ["Sc", 0.9404, 0.1456, 0.8719], ["O", 0.8185, 0.9416, 0.1221], ["B", 0.479, 0.1709, 0.0175], ["O", 0.74, 0.5417, 0.8095], ["O", 0.6888, 0.4261, 0.0939], ["B", 0.0692, 0.7389, 0.2788], ["N", 0.6971, 0.3601, 0.73], ["B", 0.0752, 0.3267, 0.6099], ["O", 0.565, 0.4605, 0.8481], ["N", 0.097, 0.4431, 0.6084], ["O", 0.3241, 0.3576, 0.5872], ["O", 0.7871, 0.2337, 0.1204], ["N", 0.9198, 0.0765, 0.7042], ["Sc", 0.0365, 0.4646, 0.2827], ["B", 0.7308, 0.647, 0.283], ["B", 0.2781, 0.205, 0.147], ["N", 0.9648, 0.2818, 0.638], ["O", 0.7658, 0.746, 0.2852], ["B", 0.4386, 0.943, 0.6561], ["O", 0.0439, 0.6209, 0.6709], ["Sc", 0.1662, 0.8598, 0.8142], ["N", 0.3139, 0.173, 0.2612], ["N", 0.5076, 0.33, 0.6488], ["B", 0.4478, 0.5335, 0.1998], ["N", 0.7455, 0.0534, 0.2921], ["O", 0.241, 0.9227, 0.159], ["O", 0.7386, 0.848, 0.7706], ["B", 0.8393, 0.9416, 0.0002], ["N", 0.2395, 0.0129, 0.8617], ["O", 0.2475, 0.3131, 0.1344], ["O", 0.5121, 0.2369, 0.1102], ["O", 0.6603, 0.3551, 0.5194], ["O", 0.9014, 0.8632, 0.5883], ["B", 0.3582, 0.5269, 0.9686], ["B", 0.1919, 0.9473, 0.4819], ["O", 0.2002, 0.4763, 0.2304], ["O", 0.033, 0.0169, 0.2395], ["Sc", 0.3193, 0.9668, 0.0193], ["B", 0.6288, 0.063, 0.2667], ["B", 0.7452, 0.2958, 0.8264], ["Sc", 0.393, 0.7068, 0.7944], ["B", 0.5325, 0.9694, 0.0824], ["B", 0.9416, 0.1698, 0.6556], ["Sc", 0.2573, 0.634, 0.305], ["O", 0.9039, 0.0713, 0.428], ["O", 0.314, 0.1658, 0.669], ["Sc", 0.5484, 0.3737, 0.0022], ["O", 0.5409, 0.7076, 0.872], ["Sc", 0.8854, 0.9099, 0.7674], ["O", 0.3228, 0.506, 0.4208], ["O", 0.3654, 0.5612, 0.7129], ["B", 0.6409, 0.5074, 0.1568], ["O", 0.2624, 0.3194, 0.7737], ["O", 0.0306, 0.2642, 0.3708], ["B", 0.2774, 0.404, 0.2017], ["B", 0.1288, 0.0492, 0.8753], ["N", 0.9317, 0.4417, 0.1491], ["O", 0.1083, 0.1601, 0.8867], ["N", 0.8598, 0.2857, 0.8214], ["B", 0.7374, 0.2463, 0.0251], ["B", 0.6626, 0.4531, 0.7955], ["O", 0.1735, 0.7931, 0.3038], ["B", 0.2805, 0.0972, 0.3367], ["B", 0.4337, 0.3208, 0.5463], ["N", 0.2319, 0.0407, 0.4184], ["O", 0.8783, 0.6568, 0.7663], ["N", 0.3937, 0.4238, 0.2415], ["N", 0.0771, 0.9471, 0.4997], ["Sc", 0.2811, 0.1857, 0.873], ["Sc", 0.7106, 0.7265, 0.8637], ["N", 0.6812, 0.2662, 0.9276], ["Sc", 0.4124, 0.4081, 0.7615], ["O", 0.2602, 0.8735, 0.5308], ["B", 0.927, 0.2969, 0.3784], ["B", 0.8274, 0.1142, 0.3608], ["N", 0.2396, 0.7181, 0.1327], ["Sc", 0.4781, 0.2437, 0.2899], ["Sc", 0.5278, 0.7067, 0.0468], ["O", 0.2481, 0.7613, 0.6967], ["O", 0.4759, 0.8718, 0.0636], ["B", 0.247, 0.7683, 0.5759], ["O", 0.6859, 0.7296, 0.0439], ["B", 0.2194, 0.8186, 0.1903], ["B", 0.6199, 0.3423, 0.6327], ["O", 0.2696, 0.8043, 0.9394], ["B", 0.3871, 0.1352, 0.5889], ["N", 0.6242, 0.9956, 0.1558], ["B", 0.0179, 0.5083, 0.6616], ["O", 0.0446, 0.9722, 0.87], ["O", 0.4772, 0.0548, 0.0236], ["N", 0.7035, 0.5433, 0.259], ["O", 0.8644, 0.8402, 0.9595], ["B", 0.912, 0.5304, 0.0899], ["O", 0.9053, 0.4068, 0.375], ["O", 0.4124, 0.6296, 0.2398], ["B", 0.2784, 0.7171, 0.0196], ["O", 0.45, 0.8561, 0.7093], ["O", 0.8374, 0.0316, 0.9353], ["O", 0.2444, 0.6775, 0.5049], ["O", 0.378, 0.4268, 0.9535], ["N", 0.5335, 0.5325, 0.1152], ["B", 0.9856, 0.9037, 0.542], ["O", 0.2797, 0.1384, 0.0519], ["O", 0.4379, 0.034, 0.6022], ["N", 0.9165, 0.4669, 0.7173], ["B", 0.0121, 0.9148, 0.2313], ["O", 0.1532, 0.2495, 0.6016], ["O", 0.6262, 0.34, 0.315], ["B", 0.5933, 0.365, 0.4245], ["O", 0.5494, 0.1086, 0.3222], ["Sc", 0.7812, 0.3714, 0.2395], ["O", 0.0645, 0.6297, 0.3043], ["N", 0.3456, 0.6336, 0.9694], ["B", 0.9825, 0.6913, 0.7321], ["O", 0.4451, 0.2204, 0.9184], ["N", 0.9901, 0.8055, 0.223], ["Sc", 0.8368, 0.76, 0.1182], ["B", 0.9043, 0.3461, 0.7249], ["N", 0.4748, 0.3806, 0.4378], ["O", 0.4196, 0.2024, 0.5025]]}, "run_times": ["r²SCAN and HSE06 on the channel's crystal in our DFT code (4 atoms): 11 s on 16 vCPUs (Intel Xeon).", "melt, quench and vibrations of the glass with PET-MAD, 6 runs (129 atoms): 2,625 to 3,085 s each on 4 vCPUs (AMD EPYC).", "r²SCAN relaxation of the glass in our DFT code, 6 runs (129 atoms): 164 to 560 s each on 16 vCPUs (AMD EPYC, Intel Xeon).", "levels of the glass in our DFT code, once with HSE06 and twice with dielectric-dependent PBE0, 6 runs (129 atoms): 253 to 499 s each on 16 vCPUs (AMD EPYC).", "melt and quench of the insulator on the channel with PET-MAD, 10 runs (314 atoms): 795 to 2,002 s each on 16 vCPUs (AMD EPYC, Intel Xeon).", "r²SCAN relaxation of the stack in our DFT code, 10 runs (404 atoms): 683 to 1,502 s each on 16 vCPUs (AMD EPYC, Intel Xeon)."]}